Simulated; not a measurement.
{"formula": "Ni5ZnGa2", "space_group": "Cmmm", "property": "orbital make-up of the electronic states", "method": {"name": "r²SCAN, with Löwdin's projections of the states", "program": "our DFT code", "known_error": "In our tests on 61 crystals, our DFT code and VASP agreed within 0.05 eV on a centre and 1 point on a share nine times in ten, but another choice of orbitals often changes a share by 10 to 60% of itself, and typically moves a centre by 0.1 eV, or by 0.3 for an early metal's d and 0.7 for a metal's p."}, "notes": ["Our DFT code projects the states on free atoms' orbitals, made orthogonal by Löwdin's method, and our own script averages over energy, so counts and shares are approximate.", "A shell's centre is the mean energy of the middle 80% of its filled states, over all its element's atoms, and its marks are the means around their 10% and 90% points. Its count includes its share of the bonds, so a formally empty shell has one too.", "In our tests against measurement (in arXiv:1505.05245 and arXiv:2007.11150), r²SCAN put the d states of Zn and Cd 1.6 to 3.2 eV too high.", "Energies are from the Fermi level, and states are counted down to −12 eV, or −17 for Zn 3d, Ga 4s and Ga 4p. A shell may have gaps between its marks, so its centre is a mean and needn't be a level. Weight in a distant band can pull a mark far out, and the centre too.", "Densities of states are of both spins, and are converged to about 5%, except beside narrow peaks and in dips. Those at the Fermi level are averaged over about 0.1 eV, so beside a steep edge they take in its tail.", "The rest of the states lies in shells that aren't named, such as most elements' outer s, or in no orbital, as between the atoms. Most metals' empty p shells aren't projected on, so their neighbours' counts and shares take in part of that weight."], "structure": {"cell": {"a": 6.735, "b": 7.362, "c": 3.672}, "sites": [["Ni", "2a", 0, 0, 0], ["Ni", "4e", 0.25, 0.25, 0], ["Ni", "4h", 0.2644, 0, 0.5], ["Zn", "2b", 0.5, 0, 0], ["Ga", "4j", 0, 0.2287, 0.5]], "relaxed_in": "r²SCAN", "starting_structure": "a calculated one, made by putting other elements into a structure from the Materials Project or the Crystallography Open Database and relaxing it with the learned potential PET-OMat"}, "values": {"filled_shells": {"Ni 3d": {"electrons_per_atom": 8.9, "centre_eV": -1.82, "lower_mark_eV": -3.5, "upper_mark_eV": -0.6}, "Zn 3d": {"electrons_per_atom": 9.9, "centre_eV": -7.5, "lower_mark_eV": -7.8, "upper_mark_eV": -6.8}, "Ga 4s": {"electrons_per_atom": 1.3, "centre_eV": -7.41, "lower_mark_eV": -10.0, "upper_mark_eV": -2.5}, "Ga 4p": {"electrons_per_atom": 2.6, "centre_eV": -4.36, "lower_mark_eV": -8.0, "upper_mark_eV": -1.8}}, "states_at_the_fermi_level_per_eV_per_atom": 0.27, "mean_states_per_eV_per_atom_in_ranges_from_the_fermi_level": {"−1.5 to 0 eV": 1.82, "−0.3 to 0 eV": 0.61, "0 to 0.3 eV": 0.22, "0 to 1.5 eV": 0.36}, "shares_at_the_fermi_level_percent": {"Ni 3d": 74, "Ga 4p": 10, "Ga 4s": 6, "the rest": 9}, "states_at_the_fermi_level_per_eV_per_atom_of_its_element": {"Ni 3d": 0.32, "Zn 3d": 0.005, "Ga 4s": 0.068, "Ga 4p": 0.11}}, "ground_state": {"method": "r²SCAN", "program": "our DFT code", "energy_above_hull_meV_per_atom": 0, "magnetic_order": "none"}, "notes_on_the_results": {"notes": ["Within 1.5 eV of the Fermi level the density of states, per eV and atom and averaged over about 0.1 eV, is highest (3.13) at −1.25 eV. It stays above half of that from −1.53 to −0.63 eV, which reaches beyond those 1.5 eV. Within 1.5 eV of the Fermi level it is lowest (0.21) at +0.20 eV."]}, "run_times": {"this_property": ["Our DFT code, r²SCAN single point with density of states (8 atoms, 490 k-points, 3,042-point k-mesh for the density of states): 22 s on 16 vCPUs (AMD EPYC)."]}}